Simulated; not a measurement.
{"formula": "Ba2GaSbO", "space_group": "P2_1/m", "property": "Seebeck coefficient against doping and temperature", "of": {"carriers": "electrons"}, "method": {"name": "Boltzmann equation at a constant relaxation time, on HSE06's bands with spin–orbit coupling, as our own script fitted them to its levels and r²SCAN's", "program": "The DFT code and BoltzTraP2 26.3.1", "known_error": "In our tests on 16 doped crystals with gaps under 1 eV in r²SCAN, it missed 66 measured coefficients by 20 μV/K in the median, and nine in ten by under 70. Our checks add no k-points between the lines that a note describes, so a value can occasionally be off by several times what they show, above all where many bands cross near an edge, as in a supercell."}, "notes": ["The undoped values hang on the gap, and the coefficient above all on the assumption that electrons and holes have the same relaxation time. At 300 K they hold only for a perfect crystal, since a real one's defects can outnumber so few carriers.", "Each mass is that of one parabolic band with as many electrons and the same conductivity or Seebeck coefficient. Those are of the electrons alone, and count the undoped crystal's own among them.", "The values without an axis are for grains of all orientations side by side. In so low a symmetry the axes are the conductivity's principal ones, which are found anew at each doping and temperature.", "While one sign of carrier conducts, the coefficient depends on how the relaxation time changes with energy, and not on its length. The second set of values has scattering in proportion to the density of states, which in doped crystals missed measurements by more, nearly always falling short, and sometimes had the wrong sign.", "Doping only moves the Fermi level in the static crystal's bands, which is crude at 10²¹ per cm³. Phonon drag and polarons are left out, and whether the crystal can be so doped or so heated isn't calculated."], "caution": "Some of these results are doubtful; see the notes after them.", "structure": {"cell": {"a": 6.807, "b": 4.539, "c": 9.98, "beta": 104.46}, "sites": [["Ba", "2e", 0.1864, 0.25, 0.4088], ["Ba", "2e", 0.7045, 0.25, 0.9135], ["Ga", "2e", 0.649, 0.25, 0.3235], ["Sb", "2e", 0.1736, 0.25, 0.7881], ["O", "2e", 0.3729, 0.25, 0.2205]], "relaxed_in": "r²SCAN+rVV10", "starting_structure": "a calculated one from the Alexandria database"}, "values": {"net_doping_per_cm3": [1e+18, 1e+19, 1e+20, 1e+21], "seebeck_coefficient_microvolt_per_K": {"300 K": [-334, -155, -54, null], "600 K": [-401, -246, -101, null], "900 K": [-184, -285, -155, -97]}, "seebeck_coefficient_with_scattering_by_density_of_states_microvolt_per_K": {"300 K": [-279, -104, -17, null], "600 K": [-358, -177, -42, null], "900 K": [-287, -224, -71, 47]}, "seebeck_coefficient_by_axis_microvolt_per_K": {"best conducting": {"300 K": [-337, -158, -59, null], "600 K": [-414, -253, -107, null], "900 K": [-234, -298, -159, -95]}, "second": {"300 K": [-329, -150, -47, null], "600 K": [-399, -236, -93, null], "900 K": [-184, -276, -144, -90]}, "third": {"300 K": [-329, -149, -31, null], "600 K": [-299, -230, -77, null], "900 K": [null, -202, -156, -139]}}, "conductivity_over_relaxation_time_1e18_per_ohm_m_s": {"300 K": [0.12, 1.2, 8.9, null], "600 K": [0.12, 1.0, 8.3, null], "900 K": [0.38, 0.96, 7.3, 36]}, "conductivity_over_relaxation_time_by_axis_1e18_per_ohm_m_s": {"best conducting": {"300 K": [0.22, 2.1, 17, null], "600 K": [0.21, 1.9, 16, null], "900 K": [0.68, 1.8, 14, 72]}, "second": {"300 K": [0.13, 1.2, 8.0, null], "600 K": [0.11, 1.0, 7.4, null], "900 K": [0.34, 0.88, 6.3, 28]}, "third": {"300 K": [0.027, 0.26, 1.5, null], "600 K": [0.026, 0.21, 1.3, null], "900 K": [0.12, 0.2, 1.2, 9.0]}}, "undoped_seebeck_coefficient_microvolt_per_K": {"300 K": -335, "600 K": -184, "900 K": -132}, "undoped_seebeck_coefficient_with_scattering_by_density_of_states_microvolt_per_K": {"300 K": -819, "600 K": -422, "900 K": -287}, "undoped_seebeck_coefficient_by_axis_microvolt_per_K": {"best conducting": {"300 K": -398, "600 K": -248, "900 K": -189}, "second": {"300 K": -456, "600 K": -201, "900 K": -124}, "third": {"300 K": 175, "600 K": 146, "900 K": 131}}, "undoped_conductivity_over_relaxation_time_1e18_per_ohm_m_s": {"300 K": 0.00011, "600 K": 0.04, "900 K": 0.35}, "undoped_conductivity_over_relaxation_time_by_axis_1e18_per_ohm_m_s": {"best conducting": {"300 K": 0.00018, "600 K": 0.068, "900 K": 0.61}, "second": {"300 K": 0.0001, "600 K": 0.037, "900 K": 0.32}, "third": {"300 K": 4.6e-05, "600 K": 0.015, "900 K": 0.12}}, "undoped_carriers_of_each_sign_per_cm3": {"300 K": 620000000000000.0, "600 K": 2.6e+17, "900 K": 2.8e+18}, "fermi_level_above_the_conduction_band_bottom_eV": {"300 K": [-0.03, 0.05, 0.21, null], "600 K": [-0.13, 0.0, 0.19, null], "900 K": [-0.16, -0.07, 0.15, 0.47]}, "conductivity_mass_in_electron_masses": {"300 K": [0.23, 0.24, 0.31, null], "600 K": [0.26, 0.27, 0.34, null], "900 K": [0.32, 0.32, 0.39, 0.77]}, "seebeck_mass_in_electron_masses": {"300 K": [0.29, 0.3, 0.39, null], "600 K": [0.32, 0.33, 0.39, null], "900 K": [0.38, 0.39, 0.46, 1.2]}, "highest_power_factor_over_relaxation_time_1e10_W_per_m_K2_s": {"300 K": 7.6, "600 K": 22, "900 K": 34}, "doping_at_that_power_factor_per_cm3": {"300 K": 7e+20, "600 K": 1e+21, "900 K": 1e+21}, "seebeck_coefficient_at_that_power_factor_microvolt_per_K": {"300 K": -48, "600 K": -77, "900 K": -97}, "with_a_coefficient_of_at_least_100_microvolt_per_K": {"highest_power_factor_over_relaxation_time_1e10_W_per_m_K2_s": {"300 K": 2.9, "600 K": 8.7, "900 K": 32}, "doping_at_that_power_factor_per_cm3": {"300 K": 2e+19, "600 K": 6e+19, "900 K": 8e+20}, "seebeck_coefficient_at_that_power_factor_microvolt_per_K": {"300 K": -128, "600 K": -124, "900 K": -100}}, "gap_of_these_bands_eV": 0.51}, "ground_state": {"method": "r²SCAN+rVV10", "program": "dft", "energy_above_hull_meV_per_atom": 60, "magnetic_order": "none"}, "notes_on_the_results": {"notes": ["The bands are r²SCAN's, corrected by a fit to HSE06's own levels at 42 k-points. Near the edges the fit misses a point that is left out of it by about 2 meV, on average.", "The bands have a gap of 0.51 eV, against a gap of 0.36 eV in r²SCAN with spin–orbit coupling. HSE06 was made self-consistent on a thin k-mesh, which can widen a narrow gap by about 0.05 eV.", "Within 0.3 eV of their bottom, the conduction bands have minima at the zone-boundary point k = (0.5, 0, −0.5) (one valley). Here k is in the reciprocal axes of the conventional cell. Valleys with a barrier of under 15 meV between them count as one. Where two bands cross, the interpolation can make the crossing look like a valley.", "The sums count the calculated bands' states within 1.2 eV of the band edges, with BoltzTraP2's limit on the Fermi function's argument (fd._FD_XMAX) set to 60. For the second set, our script finds the mean squared velocity at each energy in bins of 0.005 meV, on up to eight randomly shifted k-meshes.", "BoltzTraP2 interpolated the bands from 3,059 k-points that symmetry leaves distinct, and misses further points near the edges by about 1 meV. The crystal's lattice planes lie up to 9.7 Å apart, so each k-point near a band edge was put on a line of 16 across the zone, at right angles to those planes. As a check, the sums were repeated with lines of half as many, and with a Fourier series that is smoother from one line to the next, each time with other random shifts. That changes the given tables of Seebeck coefficients and conductivities by 5% or less, with a coefficient's size taken as at least 86 μV/K and at most 500. Any that it changes by over 5%, or doesn't give, is null, as is an axis's coefficient wherever its conductivity is. So is any mass or power factor that rests on one, or itself changes by over 10%, or whose best doping isn't settled.", "The undoped crystal's own electrons and holes change the coefficient by 10 μV/K or more up to 10¹⁸ per cm³ at 600 K and up to 10¹⁹ at 900 K, and the second set's often at heavier doping and lower temperature too. Those values hang on the gap, and on giving electrons and holes the same relaxation time.", "A Seebeck coefficient is also null where the Fermi level would lie over 0.5 eV beyond the gap, which wasn't calculated.", "The highest power factor is sought among the dopings of 10¹⁷ to 10²¹ per cm³ that give the coefficient the carriers' own sign, and leave the Fermi level within 0.5 eV of the gap. At 300, 600 and 900 K it is still rising at one of those limits. At 300, 600 and 900 K its coefficient is under 100 μV/K in size, so the carriers' own conduction of heat would leave a poor thermoelectric.", "The remaining notes are on the crystal's structure and ground state.", "In r²SCAN+rVV10, a gap as narrow as this crystal's is often half the real one, or less."]}, "run_times": {"this_property": ["r²SCAN single point, 2 runs (10 atoms): 8 s (36 k-points) and 15 s (120 k-points) on 4 vCPUs (AMD EPYC).", "r²SCAN single point with band energies (10 atoms, 80 k-points, bands at 142 k-points): 12 s on 16 vCPUs (AMD EPYC).", "r²SCAN single point with band energies, 2 runs (10 atoms, 80 k-points): 14 s (bands at 17 k-points) and 17 s (bands at 38 k-points) on 4 vCPUs (AMD EPYC).", "r²SCAN+SOC single point with band energies, 9 runs (10 atoms, 72 k-points): from 8 s (bands at 8 k-points) to 31 s (bands at 90 k-points) on 16 vCPUs (AMD EPYC), summing to 2.6 min.", "Gaussian-process model of a hybrid's correction to the bands, 3 runs: 1 to 2 s each on 4 vCPUs, summing to 4 s.", "HSE06+SOC single point with band energies, 2 runs (10 atoms, 12 k-points, light settings): 2.6 min (bands at 20 k-points) and 4.3 min (bands at 16 k-points) on 16 vCPUs (Intel Xeon).", "r²SCAN+SOC single point with band energies, 21 runs (10 atoms, 72 k-points): from 32 s to 5.7 min (both of those: bands at 128 k-points) on 16 vCPUs (Intel Xeon), summing to 43 min.", "BoltzTraP2, band interpolation and Boltzmann transport (10 atoms, 6 bands, 3,059 irreducible k-points): 1.7 min on 16 vCPUs (AMD EPYC).", "BoltzTraP2, band interpolation and Boltzmann transport, 2 runs (10 atoms, 6 bands): 51 s (1,535 irreducible k-points) and 68 s (3,059 irreducible k-points) on 4 vCPUs (AMD EPYC).", "BoltzTraP2, band interpolation and search for valleys (10 atoms, 6 bands, 382 irreducible k-points): 10 s on 4 vCPUs (AMD EPYC).", "Together these used 15 vCPU-hours."]}}